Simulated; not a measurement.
{"formula": "Bi2Se3", "space_group": "Pnma", "property": "Seebeck coefficient against doping and temperature", "of": {"carriers": "holes"}, "method": {"name": "Boltzmann equation at a constant relaxation time, on HSE06's bands with spin–orbit coupling, as our own script fitted them to its levels and r²SCAN's", "program": "The DFT code and BoltzTraP2 26.3.1", "known_error": "In our tests on 16 doped crystals with gaps under 1 eV in r²SCAN, it missed 66 measured coefficients by 20 μV/K in the median, and nine in ten by under 70. Our checks add no k-points between the lines that a note describes, so a value can occasionally be off by several times what they show, above all where many bands cross near an edge, as in a supercell."}, "notes": ["Each mass is that of one parabolic band with as many holes and the same conductivity or Seebeck coefficient. Those are of the holes alone, and count the undoped crystal's own among them.", "The values without an axis are for grains of all orientations side by side.", "While one sign of carrier conducts, the coefficient depends on how the relaxation time changes with energy, and not on its length. The second set of values has scattering in proportion to the density of states, which in doped crystals missed measurements by more, nearly always falling short, and sometimes had the wrong sign.", "Doping only moves the Fermi level in the static crystal's bands, which is crude at 10²¹ per cm³. Phonon drag and polarons are left out, and whether the crystal can be so doped or so heated isn't calculated.", "The remaining notes are on the crystal's structure and ground state.", "A real form can lie above another if it is made at high pressure or temperature. DFT can also misrank two forms, as r²SCAN puts rutile above anatase, and hcp Co above bcc.", "Without spin–orbit coupling, the gap in r²SCAN+rVV10 of a compound of Pb, Bi or Po can be far wider than the real one, as it is in PbTe and Bi₂Te₃.", "With spin–orbit coupling a gap in r²SCAN+rVV10 is usually too narrow, so it needn't be nearer the real one than the gap without."], "caution": "Some of these results are doubtful; see the notes after them.", "structure": {"cell": {"a": 11.963, "b": 4.121, "c": 11.541}, "sites": [["Bi", "4c", 0.0147, 0.25, 0.171], ["Bi", "4c", 0.3449, 0.25, 0.9614], ["Se", "4c", 0.0534, 0.25, 0.633], ["Se", "4c", 0.2161, 0.25, 0.3027], ["Se", "4c", 0.3745, 0.25, 0.5531]], "relaxed_in": "r²SCAN+rVV10", "starting_structure": "a measured one from the Crystallography Open Database"}, "values": {"net_doping_per_cm3": [1e+18, 1e+19, 1e+20, 1e+21], "seebeck_coefficient_microvolt_per_K": {"300 K": [590, 392, 201, 76], "600 K": [685, 487, 292, 118], "900 K": [279, 528, 341, 154]}, "seebeck_coefficient_with_scattering_by_density_of_states_microvolt_per_K": {"300 K": [553, 354, 157, 37], "600 K": [632, 436, 240, 85], "900 K": [-157, 459, 293, 115]}, "seebeck_coefficient_by_axis_microvolt_per_K": {"a": {"300 K": [586, 388, 195, 81], "600 K": [690, 494, 300, 138], "900 K": [null, 537, 361, 182]}, "b": {"300 K": [593, 395, 202, 86], "600 K": [691, 494, 299, 127], "900 K": [310, 535, 346, 158]}, "c": {"300 K": [588, 391, 200, 66], "600 K": [678, 480, 284, 104], "900 K": [332, 519, 330, 142]}}, "conductivity_over_relaxation_time_1e18_per_ohm_m_s": {"300 K": [0.026, 0.26, 2.5, 17], "600 K": [0.02, 0.2, 1.9, 15], "900 K": [0.028, 0.16, 1.6, 13]}, "conductivity_over_relaxation_time_by_axis_1e18_per_ohm_m_s": {"a": {"300 K": [0.0075, 0.075, 0.71, 4.6], "600 K": [0.0055, 0.055, 0.53, 4.4], "900 K": [0.012, 0.049, 0.47, 4.3]}, "b": {"300 K": [0.035, 0.34, 3.3, 23], "600 K": [0.027, 0.26, 2.6, 21], "900 K": [0.038, 0.22, 2.2, 19]}, "c": {"300 K": [0.037, 0.37, 3.5, 24], "600 K": [0.027, 0.27, 2.6, 20], "900 K": [0.035, 0.21, 2.0, 17]}}, "undoped_seebeck_coefficient_microvolt_per_K": {"600 K": -347, "900 K": -233}, "undoped_seebeck_coefficient_with_scattering_by_density_of_states_microvolt_per_K": {"600 K": -702, "900 K": -478}, "undoped_seebeck_coefficient_by_axis_microvolt_per_K": {"a": {"600 K": -657, "900 K": -417}, "b": {"600 K": -285, "900 K": -210}, "c": {"600 K": -256, "900 K": -168}}, "undoped_conductivity_over_relaxation_time_1e18_per_ohm_m_s": {"600 K": 0.00072, "900 K": 0.028}, "undoped_conductivity_over_relaxation_time_by_axis_1e18_per_ohm_m_s": {"a": {"600 K": 0.00043, "900 K": 0.016}, "b": {"600 K": 0.00087, "900 K": 0.036}, "c": {"600 K": 0.00086, "900 K": 0.032}}, "undoped_carriers_of_each_sign_per_cm3": {"600 K": 1.1e+16, "900 K": 5.2e+17}, "fermi_level_below_the_valence_band_top_eV": {"300 K": [-0.12, -0.06, 0.01, 0.12], "600 K": [-0.3, -0.18, -0.06, 0.1], "900 K": [-0.48, -0.32, -0.14, 0.07]}, "conductivity_mass_in_electron_masses": {"300 K": [1.1, 1.1, 1.1, 1.6], "600 K": [1.4, 1.4, 1.5, 1.9], "900 K": [1.8, 1.8, 1.8, 2.1]}, "seebeck_mass_in_electron_masses": {"300 K": [2.1, 2.1, 2.1, 2.6], "600 K": [2.2, 2.2, 2.2, 2.2], "900 K": [2.2, 2.2, 2.2, 2.1]}, "highest_power_factor_over_relaxation_time_1e10_W_per_m_K2_s": {"300 K": 11, "600 K": 24, "900 K": 32}, "doping_at_that_power_factor_per_cm3": {"300 K": 6e+20, "600 K": 5e+20, "900 K": 8e+20}, "seebeck_coefficient_at_that_power_factor_microvolt_per_K": {"300 K": 97, "600 K": 167, "900 K": 175}, "with_a_coefficient_of_at_least_100_microvolt_per_K": {"highest_power_factor_over_relaxation_time_1e10_W_per_m_K2_s": {"300 K": 11}, "doping_at_that_power_factor_per_cm3": {"300 K": 5e+20}, "seebeck_coefficient_at_that_power_factor_microvolt_per_K": {"300 K": 101}}, "gap_of_these_bands_eV": 0.99}, "ground_state": {"method": "r²SCAN+rVV10", "program": "dft", "energy_above_hull_meV_per_atom": 11, "magnetic_order": "none"}, "notes_on_the_results": {"notes": ["The bands are r²SCAN's, corrected by a fit to HSE06's own levels at 34 k-points. Near the edges the fit misses a point that is left out of it by about 6 meV, on average.", "The bands have a gap of 0.99 eV, against a gap of 0.80 eV in r²SCAN with spin–orbit coupling. HSE06 was made self-consistent on a thin k-mesh, which can widen a narrow gap by about 0.05 eV.", "Within 0.3 eV of their top, the valence bands have maxima at the zone-boundary point k = (0.5, 0, 0) (one valley, shared by 2 bands), at a point near k = (0.17, 0.17, 0.44) (2 valleys, 0.10 eV lower), at a point near k = (0.06, 0.17, 0.5) (2 valleys, 0.11 eV lower), at a point near k = (0.44, 0.19, 0.5) (2 valleys, shared by 2 bands, 0.27 eV lower) and further off at other points. Here k is in the reciprocal axes of the conventional cell. Valleys with a barrier of under 15 meV between them count as one. Where two bands cross, the interpolation can make the crossing look like a valley.", "The sums count the calculated bands' states within 1.2 eV of the band edges, with BoltzTraP2's limit on the Fermi function's argument (fd._FD_XMAX) set to 60. For the second set, our script finds the mean squared velocity at each energy in bins of 0.005 meV, on up to eight randomly shifted k-meshes.", "BoltzTraP2 interpolated the bands from 774 k-points that symmetry leaves distinct, and misses further points near the edges by about 1 meV. The crystal's lattice planes lie up to 12.0 Å apart, so each k-point near a band edge was put on a line of 16 across the zone, at right angles to those planes. As a check, the sums were repeated with lines of half as many, and with a Fourier series that is smoother from one line to the next, each time with other random shifts. That changes the given tables of Seebeck coefficients and conductivities by 3% or less, with a coefficient's size taken as at least 86 μV/K and at most 500. Any that it changes by over 5%, or doesn't give, is null, as is an axis's coefficient wherever its conductivity is. So is any mass or power factor that rests on one, or itself changes by over 10%, or whose best doping isn't settled.", "The undoped crystal's own electrons and holes change the coefficient by 10 μV/K or more up to 10¹⁸ per cm³ at 900 K, and the second set's often at heavier doping and lower temperature too. Those values hang on the gap, and on giving electrons and holes the same relaxation time.", "The undoped values hang on the gap, and the coefficient above all on the assumption that electrons and holes have the same relaxation time. At 600 K they hold only for a perfect crystal, since a real one's defects can outnumber so few carriers. At 300 K so few carriers cross the gap that they aren't given.", "The highest power factor is sought among the dopings of 10¹⁷ to 10²¹ per cm³ that give the coefficient the carriers' own sign, and leave the Fermi level within 0.5 eV of the gap. At 300 K its coefficient is under 100 μV/K in size, so the carriers' own conduction of heat would leave a poor thermoelectric.", "The remaining notes are on the crystal's structure and ground state.", "The crystal lies 11 meV per atom above another structure of this formula, a measured one (COD 9011965) in space group R-3m.", "The ground state's band edges weren't searched for again with spin–orbit coupling, so its gap with that may be too wide."]}, "run_times": {"this_property": ["r²SCAN single point (20 atoms, 20 k-points): 21 s on 4 vCPUs (AMD EPYC).", "r²SCAN single point (20 atoms, 84 k-points): 16 s on 16 vCPUs (AMD EPYC).", "r²SCAN single point with band energies, 4 runs (20 atoms, 20 k-points): from 13 s (bands at 22 k-points) to 20 s (bands at 55 k-points) on 16 vCPUs (AMD EPYC), summing to 68 s.", "r²SCAN+SOC single point with band energies, 19 runs (20 atoms, 20 k-points): from 26 s (bands at 4 k-points) to 8.6 min (bands at 48 k-points) on 16 vCPUs, summing to 47 min.", "Gaussian-process model of a hybrid's correction to the bands, 3 runs: 2 to 3 s each on 4 vCPUs (Intel Xeon), summing to 8 s.", "HSE06+SOC single point with band energies, 5 runs (20 atoms, 6 k-points, bands at 6 k-points, light settings): 2.1 to 4.0 min each on 32 vCPUs, summing to 17 min.", "BoltzTraP2, band interpolation and Boltzmann transport, 3 runs (20 atoms, 20 bands): from 10 s (408 irreducible k-points) to 21 s (774 irreducible k-points) on 4 vCPUs (AMD EPYC), summing to 50 s.", "BoltzTraP2, band interpolation and search for valleys (20 atoms, 20 bands, 211 irreducible k-points): 3 s on 4 vCPUs (AMD EPYC).", "Together these used 22 vCPU-hours."]}}